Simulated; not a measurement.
{"formula": "LaIn3", "space_group": "Pm-3m", "property": "the elastic constants, and the bulk, shear and Young's moduli, in a hybrid", "method": {"name": "small strains in a hybrid, starting from the crystal as relaxed in r²SCAN0", "program": "dft", "run_in": "r²SCAN0", "as_run": ["The DFT code strained the relaxed crystal in r²SCAN0. Its stresses are corrected for a coarse k-mesh by runs of r²SCAN. r²SCAN has next to no gap there, so a second coarse mesh checks that correction. With unscreened exchange a metal's shear constants may be further off."], "in_general": "The crystal is strained slightly along each independent direction, in the hybrid that relaxed it and its own magnetic order. Each cell's atoms are relaxed on a coarse k-mesh, and r²SCAN's change of stress on a fine one corrects for that, except in a magnetic or correlated insulator, or where a strain nearly closes r²SCAN's gap. The moduli are Hill's means at 0 K. The DFT code relaxes the crystal and each strained cell's atoms, and gives the stresses. Our own scripts combine them and fit the constants.", "caveats": ["Those differ slightly, which adds to the error of any difference between the runs, and can by itself fail a check."]}, "notes": ["The DFT code strained the relaxed crystal in r²SCAN0. Its stresses are corrected for a coarse k-mesh by runs of r²SCAN. r²SCAN has next to no gap there, so a second coarse mesh checks that correction. With unscreened exchange a metal's shear constants may be further off."], "values": {"bulk_modulus_in_GPa": 58, "shear_modulus_in_GPa": 36, "Young's_modulus_in_GPa": 90}, "structure": {"cell": {"a": 4.754}, "sites": [["La", "1a", 0, 0, 0], ["In", "3c", 0, 0.5, 0.5]], "relaxed_in": "r²SCAN0", "starting_structure": "a calculated one from the Materials Project"}, "notes_on_the_results": {"notes": ["Elastic constants in GPa (atoms relaxed under strains of about 2%): C₁₁ = 105, C₁₂ = 34.4, C₄₄ = 36.7.", "A polycrystal, by Hill's mean: bulk modulus 57.8 GPa, shear modulus 36.1 GPa, Young's modulus 89.6 GPa, Poisson's ratio 0.24.", "With 500 k-points on the coarse mesh in place of 256, the bulk and shear moduli are 55.1 and 28.7 GPa, and single strains' stiffnesses move by up to 21%.", "Held at r²SCAN0's lattice and not its own, and with its atoms relaxed, r²SCAN gives a bulk modulus of 57.0 GPa and a shear modulus of 30.3 GPa."], "on_the_method": {"caveats": ["With 500 k-points on the coarse mesh in place of 256, the bulk and shear moduli are 55.1 and 28.7 GPa, and single strains' stiffnesses move by up to 21%."]}}, "run_times": {"this_calculation": ["r²SCAN relaxation in a fixed cell for the elastic constants, 3 runs (4 atoms, 16×16×16 k-mesh, 1 step): 5 to 24 s each on 16 vCPUs, summing to 52 s.", "r²SCAN0 relaxation in a fixed cell for the elastic constants, 2 runs (4 atoms, 256 k-points, 1 step): 57 to 83 s each on 16 vCPUs.", "r²SCAN single point for the elastic constants, 4 runs (4 atoms): from 9 s (256 k-points) to 11 s (500 k-points) on 4 vCPUs (Intel Xeon), summing to 39 s.", "r²SCAN single point for the elastic constants, 2 runs (4 atoms, 16×16×16 k-mesh): 10 to 12 s each on 16 vCPUs (AMD EPYC).", "r²SCAN0 single point for the elastic constants, 2 runs (4 atoms, 500 k-points): 70 s to 2.6 min each on 16 vCPUs.", "Together these used 2.0 vCPU-hours."]}}